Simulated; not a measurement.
{"formula": "K2TcI2Cl4", "space_group": "C2/m", "property": "Bader charges", "method": {"name": "r²SCAN+rVV10, with Bader's analysis of the density", "program": "our DFT code", "known_error": "In our tests on over 100 crystals, our DFT code's and VASP's mean charges of an element differed by 0.01 e in the median, and by about 0.3 e at most, in perchlorates, where our DFT code's match a calculation with all the electrons."}, "notes": ["A Bader charge is not an oxidation state: in a salt it's usually smaller, and in an alloy it also counts how the atoms share the space.", "Our own script averages the atoms' charges, and gives any maximum of the density on a bond between two like atoms of a non-metal or metalloid to those atoms.", "The values leave out spin–orbit coupling.", "The remaining notes are on the crystal's structure and ground state.", "Without a U, the gap in r²SCAN+rVV10 of a compound with moments on an open d shell can be several times too narrow.", "With spin–orbit coupling a gap in r²SCAN+rVV10 is usually too narrow, so it needn't be nearer the real one than the gap without.", "r²SCAN+rVV10 can choose the wrong magnetic order, or give one to a crystal that really has none."], "values": {"mean_charges_e": {"K": 0.87, "Tc": 1.49, "I": -0.41, "Cl": -0.61}, "mean_basin_volumes_Å3": {"K": 22.1, "Tc": 13.5, "I": 45.1, "Cl": 31.2}}, "structure": {"cell": {"a": 12.446, "b": 7.162, "c": 7.478, "beta": 124.71}, "sites": [["K", "4i", 0.2526, 0, 0.7955], ["Tc", "2a", 0, 0, 0], ["I", "4i", 0.2609, 0, 0.3308], ["Cl", "8j", 0.0369, 0.233, 0.8164]], "relaxed_in": "r²SCAN+rVV10", "starting_structure": "a calculated one from the Alexandria database"}, "ground_state": {"method": "r²SCAN+rVV10", "program": "our DFT code", "energy_above_hull_meV_per_atom": 18, "magnetic_order": "antiferromagnetic"}, "run_times": {"this_property": ["Our DFT code, r²SCAN+rVV10 single point with Bader charges (18 atoms, 72 k-points, spin-polarised): 22 s on 16 vCPUs (AMD EPYC)."]}}